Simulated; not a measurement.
{"formula": "CaMgSiO4", "space_group": "Pnma", "property": "relaxed structure and ground state", "method": {"name": "r²SCAN+rVV10", "program": "dft", "in_general": "The crystal is relaxed with density functional theory in a plane-wave PAW code, using r²SCAN+rVV10, with spin. That is r²SCAN, a meta-GGA functional, with the nonlocal rVV10 term for dispersion forces. DFT starts from a learned potential's guess (PET-MAD or PET-OMat) where that lies near the starting structure, and from the starting structure too where the guess goes far. A few collinear magnetic orders are tried wherever a moment survives, and the relaxation keeps the starting symmetry unless such an order lowers it. All this is at 0 K, for perfectly ordered crystals, without zero-point energy, spin–orbit coupling or a Hubbard U."}, "values": {"volume_Å3_per_atom": 12.03, "density_g_per_cm3": 3.09, "formation_energy_eV_per_atom": -3.262, "cohesive_energy_eV_per_atom": 6.15, "band_gap_eV": 5.42, "least_direct_gap_eV": 5.42, "magnetic_order": "none"}, "structure": {"cell": {"a": 11.04, "b": 6.35, "c": 4.804}, "sites": [["Ca", "4c", 0.2239, 0.25, 0.4768], ["Mg", "4a", 0, 0, 0], ["Si", "4c", 0.4194, 0.25, 0.9112], ["O", "4c", 0.0524, 0.25, 0.7479], ["O", "4c", 0.4233, 0.25, 0.2478], ["O", "8d", 0.1472, 0.5445, 0.2722]], "relaxed_in": "r²SCAN+rVV10", "starting_structure": "a measured one from the Crystallography Open Database", "before_relaxation": {"space_group": "Pnma", "cell": {"a": 11.11, "b": 6.389, "c": 4.828}, "sites": [["Ca", "4c", 0.2232, 0.25, 0.4775], ["Mg", "4a", 0, 0, 0], ["Si", "4c", 0.4184, 0.25, 0.911], ["O", "4c", 0.051, 0.25, 0.746], ["O", "4c", 0.4223, 0.25, 0.2457], ["O", "8d", 0.1475, 0.5457, 0.2733]]}}, "measured": ["Measured at an unlisted temperature: a = 11.110 Å, b = 6.389 Å and c = 4.828 Å (Pilati et al., Acta Crystallographica B, 1995; COD 2101344). The relaxed volume is 1.7% smaller. In the measured cell, the relaxed fractional coordinates put every atom within 0.02 Å of its measured place."], "notes_on_the_results": {"notes": ["Relaxed CaMgSiO₄: space group Pnma, 28 atoms in the primitive cell, 12.03 Å³ per atom, 3.09 g/cm³", "Neighbours: Ca has 6 O at 2.28 to 2.46 Å [CaO₆ octahedron, angles 66 to 110°]. Mg has 6 O (2 at 2.08, 2 at 2.10 and 2 at 2.17 Å) [MgO₆ octahedron, angles 76 to 104°]. Si has 4 O (1 at 1.62, 2 at 1.64 and 1 at 1.66 Å) [SiO₄ tetrahedron, angles 102 to 116°]. O1 has 1 Si at 1.66 Å, 2 Mg at 2.08 Å and 1 Ca at 2.30 Å. O2 has 1 Si at 1.62 Å, 2 Mg at 2.17 Å and 1 Ca at 2.46 Å. O3 has 1 Si at 1.64 Å, 1 Mg at 2.10 Å and 2 Ca at 2.28 and 2.40 Å. The shortest Mg–Si distance is 2.69 Å, Ca–Si 3.00 Å, Mg–Mg 3.17 Å, Ca–Mg 3.44 Å and Si–Si 3.74 Å.", "Formation energy: −3.262 eV per atom, from fcc Ca (space group Fm-3m), hcp Mg (space group P6_3/mmc), Si (space group Fd-3m) and O₂ molecules.", "Magnetism: no moments survive from a start with parallel spins.", "Band gap (r²SCAN+rVV10): 5.42 eV, direct, at Γ."]}, "run_times": {"this_calculation": ["r²SCAN+rVV10 single point (28 atoms, 24 k-points, spin-polarised): 38 s on 4 vCPUs (Intel Xeon).", "r²SCAN+rVV10 single point (28 atoms, 120 k-points): 7 s on 16 vCPUs (AMD EPYC).", "r²SCAN+rVV10 relaxation (28 atoms, 24 k-points, 5 steps): 12 s on 16 vCPUs (AMD EPYC).", "r²SCAN+rVV10 single point with band energies (28 atoms, 24 k-points, bands at 67 k-points): 10 s on 16 vCPUs (AMD EPYC).", "r²SCAN+rVV10 single point with band energies (28 atoms, 24 k-points, bands at 4 k-points): 15 s on 4 vCPUs (Intel Xeon).", "Together these used 11 vCPU-minutes."]}}